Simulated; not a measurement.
{"title": "First ligand exchange, on α-cristobalite SiO₂(101) with 4.9 single silanols per nm²: SiH₃(NSi₂H₆) binds at O–H and loses H as H₂", "sort": "first ligand exchange", "process": "Steps of this sort occur in a precursor's half-cycle of atomic layer deposition. These molecules and this surface are one of many combinations that were calculated for comparison, and need not be a working process.", "equation": "O–H* + SiH₃(NSi₂H₆) → O–SiH₂(NSi₂H₆)* + H₂", "notation": "A star marks what is bound to the surface. NSi₂H₆ is disilylamido.", "surface": "α-cristobalite SiO₂(101) with 4.9 single silanols per nm²", "molecules": ["SiH₃(NSi₂H₆), trisilylamine (TSA)", "H₂, hydrogen"], "series": [{"series": "on several surfaces: SiH₃(NSi₂H₆) binds at X–H and loses H as H₂", "what_changes": "the surface", "here": "α-cristobalite SiO₂(101) with 4.9 single silanols per nm²"}, {"series": "on α-cristobalite SiO₂(101) with 4.9 single silanols per nm²: a precursor of Si binds at O–H and loses H as H₂", "what_changes": "the rest of the precursor", "here": "SiH₃(NSi₂H₆)"}, {"series": "on α-cristobalite SiO₂(101) with 4.9 single silanols per nm²: SiH₃(NSi₂H₆) binds at O–H and loses L as HL", "what_changes": "which ligand L reacts", "here": "H"}], "method": {"slab": "The slab was cut from the bulk crystal, with two sheets of tetrahedra. Its lowest layers are held at the bulk's places, and their cut bonds are capped with H. Its top was annealed with the learned potential PET-MAD-S 1.6, and r²SCAN+rVV10 then chose among several forms. The cell has r²SCAN+rVV10's own lattice constants. For this record DFT relaxed all but the 40 held atoms of the slab's 112 (Si₃₂H₁₆O₆₄), in a periodic cell of 12.86 by 12.86 Å at 99° (1.63 nm²) that is 25 Å high. Any DFT that went into making the slab beforehand, as for its lattice constants, was done in our DFT code, another plane-wave PAW code.", "dft": "Plane-wave PAW DFT in VASP 6.6.1, with a cutoff of 500 eV, the Γ point alone, Gaussian smearing of 0.01 eV and a dipole correction. Each gas is one molecule in a box, at the same cutoff. The PAW datasets are VASP's H_GW, N_GW_new, O_GW_new and Si, whose projectors are applied in real space on slabs. Structures were converged on r²SCAN+rVV10's own forces, to 0.03 eV/Å unless a doubt says otherwise, by our optimiser, in which a learned potential only chooses the next point. Each energy is then a single point from a fresh start, with its total moment held at a whole number. Where a closed shell on a slab had orbitals that polarise easily, or a narrow gap, a start with opposed moments was tried too, and a triplet if that won, if the gap was narrow or, in r²SCAN+rVV10, if one atom had filled and empty levels close together. A molecule with a small gap was tried at other total moments. Other methods began from r²SCAN+rVV10's moments, and on a slab kept an open shell's total. The lowest state is given, and that search can miss a lower one. The values in HSE06-D3(BJ), rev-vdW-DF2 and RPBE are such single points on r²SCAN+rVV10's structures, and not those methods' own minima or saddles. RPBE has no dispersion term, so can put a state that dispersion binds, as it does a large adsorbed molecule, far too high. The values on a finer k-mesh are single points on the same structures. Short launches in RPBE start each run, seed its spins, and print the charges of r²SCAN+rVV10's orbitals, which they then hold still. Their energies and forces, of which VASP can warn, aren't used.", "search": "Paths were searched with the potential PET-MAD (PET-MAD-S 1.6, learned from r²SCAN without spin), with D3(BJ) added. From 8 choices of reacting atoms it relaxed 224 poses with the bonds half made, tried to climb from 32 of them to saddles, and drove the bonds from 20 other starts, and found 52 paths, repeats included. The choices were of these sorts: at an OH bonded to one Si, with that group's own hydrogen; at an OH bonded to one Si, whose proton is passed on by an OH bonded to one Si. A second learned potential made 191 further searches for saddles and relaxed 200 poses of the adsorbed gas. The path that is given began as the second potential's proposal. 10 of the lowest paths were then tried in DFT. The record gives one that runs downhill from the gas if there is one, and otherwise the lowest, preferring those without side reactions. Each saddle has a negative curvature in DFT, and was followed down on both sides. A lower path, or another reaction altogether, may exist. Any barrier between the gas and the path's start wasn't searched for in DFT.", "clusters": "A value “on a cluster” is the slab's in HSE06-D3(BJ), plus the named method's less HSE06-D3(BJ)'s on H13NOSi4, which is cut from each structure around the reacting atoms, with H on its 3 cut bonds. A gas is its own cluster. Those runs are PySCF's, all-electron and scalar-relativistic (X2C), with density fitting and no counterpoise correction. The functionals are in x2c-TZVPPall with added diffuse functions, and the VV10 and rVV10 terms are evaluated on densities that were converged without them. CCSD(T) is on restricted Hartree–Fock orbitals in x2c-TZVPPall, with a frozen core, and without the empty natural orbitals that MP2 and HSE06 hardly fill. MP2 adds those orbitals and the step to x2c-QZVPPall with diffuse functions, without extrapolating. Whatever the cluster leaves out, such as most of a molecule's binding by dispersion, stays the hybrid's. As a test of the cut, the change from r²SCAN+rVV10 to HSE06-D3(BJ) in the barrier differs by 0.04 eV between cluster and slab, or 3% of that value. In six other cases, ωB97M-V's values on a cluster lay a mean 0.07 eV (6%) from its values on the whole slab in our DFT code, mostly binding more, and 0.19 eV (25%) for one adsorption.", "zero_point_terms": "They are harmonic, from the vibrations of 16 atoms at and around the reacting bonds, with all the others held. Each is for r²SCAN+rVV10's own states, and needn't suit a method whose value is between others. DFT's are from central differences of 0.03 Å, which soften the turning of an X–H, so that a free H₂'s or HF's reads up to about 200i cm⁻¹. "}, "known_errors": ["This sort of step missed our check against measurements. Against 4 measured apparent activation energies, of silanes with silica's OH and of water with Al–CH₃, with zero-point terms added, r²SCAN+rVV10 was off by 0.27 eV on average (31% of their mean size), and too low in 2. On the same structures the error was 0.26 eV (30%) in HSE06-D3(BJ), 0.28 eV (33%) in rev-vdW-DF2, 0.48 eV (56%) in RPBE. Of 5 differences over 0.3 eV between those cases, r²SCAN+rVV10 had the right sign in 3, and was off by 0.45 eV (55%) on average. One reference was measured in supercritical CO₂, and one is our slope through two measured rates. No barrier of a metal precursor, or on a nitride, was checked. As a rough test of energies, one molecule's ligand exchanges in r²SCAN+rVV10 released this share of a whole cycle's measured heat, which includes the film's condensation: 72% for Al₂O₃. These checks, and any counts of repeated searches, are from calculations in our DFT code, another code. On our DFT code's structures for 81 cases, VASP's barriers and energies differed from that code's by a mean 0.016 eV in r²SCAN+rVV10 (1.4% of their mean size), by 0.009 eV or less in HSE06-D3(BJ) and RPBE (under 1%), and by 0.031 eV in rev-vdW-DF2 (3%). In the 38 quickest of 64 cases that were repeated whole, r²SCAN+rVV10's values differed by a median 0.013 eV (1%). But three of those searches ended with another path or site, and had values up to fourfold, or 1.5 eV, apart.", "In 97 random steps of this kind, searched with one potential, a second search with twice the tries found a path more than 0.1 eV lower, or one with no barrier, in 16, where barriers averaged 0.9 eV. Three slower ones hadn't ended, and neither search can find a mechanism that wasn't among its routes.", "In our DFT code, a finer k-mesh moved barriers and reaction energies by under 0.01 eV on average (under 1%), and by 0.17 eV at most.", "Energies are electronic ones, extrapolated to no smearing, with no zero-point, thermal or entropy terms and no spin–orbit coupling. They hold for this slab and coverage, and the slab's size wasn't varied for this case."], "doubts": ["Some of these results are doubtful; see the notes after them."], "reacting_bonds": {"site_and_mechanism": "at an OH bonded to one Si, with that group's own hydrogen", "bonds_to_form": ["H102–H115", "Si113–O98"], "bonds_to_break": ["O98–H102", "Si113–H115"]}, "outcome": "One saddle was found on the path.", "values": [{"quantity": "barrier", "definition": "The energy of the saddle less that of the adsorbed complex. The path itself starts 0.09 eV above the latter, and no barrier between those two was calculated.", "eV": {"r²SCAN+rVV10": 1.46, "CCSD(T) on a cluster": 1.62, "HSE06-D3(BJ)": 1.46, "rev-vdW-DF2": 1.48, "RPBE": 1.68, "ωB97M-V on a cluster": 1.55, "r²SCAN+rVV10 on a finer k-mesh": 1.46}, "agreement": "The slab's 3 methods with dispersion span 0.02 eV, or 1% of r²SCAN+rVV10's value.", "zero_point_term_to_add_eV": {"r²SCAN+rVV10": -0.06}}, {"quantity": "saddle's energy from the gas", "definition": "The energy of the saddle less that of the reactants apart. It's negative where the saddle lies below the gas's level.", "eV": {"r²SCAN+rVV10": 0.94, "CCSD(T) on a cluster": 0.98, "HSE06-D3(BJ)": 0.8, "rev-vdW-DF2": 0.95, "RPBE": 1.88, "ωB97M-V on a cluster": 0.91, "r²SCAN+rVV10 on a finer k-mesh": 0.94}, "agreement": "The slab's 3 methods with dispersion agree on the sign, and span 0.15 eV, or 16% of r²SCAN+rVV10's value. RPBE, without dispersion, has the same sign as r²SCAN+rVV10.", "zero_point_term_to_add_eV": {"r²SCAN+rVV10": -0.04}}, {"quantity": "reverse barrier", "definition": "The energy of the saddle less that of the path's end.", "eV": {"r²SCAN+rVV10": 2.23, "CCSD(T) on a cluster": 2.44, "HSE06-D3(BJ)": 2.17, "rev-vdW-DF2": 2.17, "RPBE": 2.34, "ωB97M-V on a cluster": 2.34, "r²SCAN+rVV10 on a finer k-mesh": 2.23}, "agreement": "The slab's 3 methods with dispersion span 0.06 eV, or 3% of r²SCAN+rVV10's value.", "zero_point_term_to_add_eV": {"r²SCAN+rVV10": 0.03}}, {"quantity": "largest rise", "definition": "Each method's own largest rise from one state to a later one, between the reactants and the products, among the states that it calculated. In r²SCAN+rVV10 it's from the adsorbed complex to the saddle.", "eV": {"r²SCAN+rVV10": 1.46, "CCSD(T) on a cluster": 1.62, "HSE06-D3(BJ)": 1.46, "rev-vdW-DF2": 1.48, "RPBE": 1.88, "ωB97M-V on a cluster": 1.55, "r²SCAN+rVV10 on a finer k-mesh": 1.46}, "agreement": "The slab's 3 methods with dispersion span 0.02 eV, or 1% of r²SCAN+rVV10's value.", "zero_point_term_to_add_eV": {"r²SCAN+rVV10": -0.06}}, {"quantity": "adsorption energy", "definition": "The energy of the adsorbed complex less that of the reactants apart. It's negative where the gas binds, before it reacts. Only places near the reacting sites were searched.", "eV": {"r²SCAN+rVV10": -0.53, "CCSD(T) on a cluster": -0.64, "HSE06-D3(BJ)": -0.65, "rev-vdW-DF2": -0.52, "RPBE": 0.19, "ωB97M-V on a cluster": -0.65, "r²SCAN+rVV10 on a finer k-mesh": -0.53}, "agreement": "The slab's 3 methods with dispersion agree on the sign, and span 0.13 eV, or 25% of r²SCAN+rVV10's value. RPBE, without dispersion, has the opposite sign to r²SCAN+rVV10.", "zero_point_term_to_add_eV": {"r²SCAN+rVV10": 0.02}}, {"quantity": "reaction energy", "definition": "The energy of the products apart less that of the reactants apart. It's negative where the step releases energy. The surface after was relaxed from this path's end, and may not be in its lowest form.", "eV": {"r²SCAN+rVV10": -1.43, "CCSD(T) on a cluster": -1.6, "HSE06-D3(BJ)": -1.5, "rev-vdW-DF2": -1.39, "RPBE": -0.66, "ωB97M-V on a cluster": -1.56, "r²SCAN+rVV10 on a finer k-mesh": -1.43}, "agreement": "The slab's 3 methods with dispersion agree on the sign, and span 0.11 eV, or 8% of r²SCAN+rVV10's value. RPBE, without dispersion, has the same sign as r²SCAN+rVV10.", "zero_point_term_to_add_eV": {"r²SCAN+rVV10": -0.16}}, {"quantity": "reaction energy before anything leaves", "definition": "The energy of the path's end less that of the reactants apart.", "eV": {"r²SCAN+rVV10": -1.3, "CCSD(T) on a cluster": -1.46, "HSE06-D3(BJ)": -1.37, "rev-vdW-DF2": -1.22, "RPBE": -0.46, "ωB97M-V on a cluster": -1.44, "r²SCAN+rVV10 on a finer k-mesh": -1.3}, "agreement": "The slab's 3 methods with dispersion agree on the sign, and span 0.15 eV, or 12% of r²SCAN+rVV10's value. RPBE, without dispersion, has the same sign as r²SCAN+rVV10.", "zero_point_term_to_add_eV": {"r²SCAN+rVV10": -0.07}}, {"quantity": "desorption energy of what leaves", "definition": "The energy of the products apart less that of the path's end. It includes the surface's relaxation afterwards, and no barrier to it was searched for.", "eV": {"r²SCAN+rVV10": -0.14, "CCSD(T) on a cluster": -0.14, "HSE06-D3(BJ)": -0.13, "rev-vdW-DF2": -0.17, "RPBE": -0.19, "ωB97M-V on a cluster": -0.13, "r²SCAN+rVV10 on a finer k-mesh": -0.14}, "agreement": "The slab's 3 methods with dispersion agree on the sign, and span 0.04 eV, or 29% of r²SCAN+rVV10's value. RPBE, without dispersion, has the same sign as r²SCAN+rVV10.", "zero_point_term_to_add_eV": {"r²SCAN+rVV10": -0.09}}], "rate_constants": {"about": "log₁₀ of rates in s⁻¹ over one saddle at one site, by harmonic transition-state theory. Each takes its method's energies, and r²SCAN+rVV10's quantum vibrations of the atoms that the zero-point terms cover, with those under 50 cm⁻¹ raised to that. The spread is that of the methods with dispersion. It isn't the whole error, since tunnelling, other paths, anharmonic motion and the other atoms' entropy are left out. None is given where a barrier is too low for the theory, or from a molecule that the method binds by under 3kT. They haven't been checked against measurements, and aren't rates of growth or etching.", "tables": [{"of": "From the gas over the saddle. It's for a free site and an ideal gas at 1 Torr, and holds while adsorbed molecules mostly desorb again. None is given where they would mostly fill the site.", "rates": [{"celsius": 100, "log10_per_second": {"r²SCAN+rVV10": -12.9, "CCSD(T) on a cluster": -13.5, "HSE06-D3(BJ)": -11.1, "rev-vdW-DF2": -13.1, "RPBE": -25.6, "ωB97M-V on a cluster": -12.5}, "spread_in_decades": 2.4}, {"celsius": 200, "log10_per_second": {"r²SCAN+rVV10": -10.3, "CCSD(T) on a cluster": -10.7, "HSE06-D3(BJ)": -8.9, "rev-vdW-DF2": -10.4, "RPBE": -20.3, "ωB97M-V on a cluster": -10.0}, "spread_in_decades": 1.8}, {"celsius": 300, "log10_per_second": {"r²SCAN+rVV10": -8.5, "CCSD(T) on a cluster": -8.9, "HSE06-D3(BJ)": -7.4, "rev-vdW-DF2": -8.7, "RPBE": -16.8, "ωB97M-V on a cluster": -8.3}, "spread_in_decades": 1.5}, {"celsius": 400, "log10_per_second": {"r²SCAN+rVV10": -7.3, "CCSD(T) on a cluster": -7.6, "HSE06-D3(BJ)": -6.3, "rev-vdW-DF2": -7.4, "RPBE": -14.3, "ωB97M-V on a cluster": -7.1}, "spread_in_decades": 1.3}]}, {"of": "From the adsorbed complex over the saddle. The molecule can desorb instead, so this doesn't rank gases by how readily they react.", "rates": [{"celsius": 100, "log10_per_second": {"r²SCAN+rVV10": -7.4, "CCSD(T) on a cluster": -9.6, "HSE06-D3(BJ)": -7.3, "rev-vdW-DF2": -7.6, "RPBE": null, "ωB97M-V on a cluster": -8.6}, "spread_in_decades": 2.3}, {"celsius": 200, "log10_per_second": {"r²SCAN+rVV10": -3.5, "CCSD(T) on a cluster": -5.2, "HSE06-D3(BJ)": -3.5, "rev-vdW-DF2": -3.6, "RPBE": null, "ωB97M-V on a cluster": -4.5}, "spread_in_decades": 1.7}, {"celsius": 300, "log10_per_second": {"r²SCAN+rVV10": -0.9, "CCSD(T) on a cluster": -2.4, "HSE06-D3(BJ)": -0.9, "rev-vdW-DF2": -1.1, "RPBE": null, "ωB97M-V on a cluster": -1.8}, "spread_in_decades": 1.5}, {"celsius": 400, "log10_per_second": {"r²SCAN+rVV10": 0.8, "CCSD(T) on a cluster": -0.4, "HSE06-D3(BJ)": 0.8, "rev-vdW-DF2": 0.7, "RPBE": null, "ωB97M-V on a cluster": 0.1}, "spread_in_decades": 1.2}]}]}, "notes": ["A separate search over sites and conformers found no product of this equation alone that lies more than 0.05 eV below this path's.", "HSE06-D3(BJ)'s exact exchange is on VASP's coarser grid (PRECFOCK = Fast). "], "states": {"about": "All of these are r²SCAN+rVV10's, unless a key names another method. An atom's number is its place in the cell, and a bonded neighbour is any atom within about 1.3 times the sum of the covalent radii, which at a saddle can be a mere contact. Energies count from the surface before the step, with any arriving gas far away. An imaginary wavenumber is from DFT's curvature along a direction that the optimiser's model gave, so its size is roughly a lower limit. Stiff vibrations are the harmonic ones above 1300 cm⁻¹, of the atoms around the reacting bonds alone. A slab's gap and edges are those of the whole thin slab at its k-points, surface states and underside included, so they aren't the material's own. Where a molecule has no bound empty level, its LUMO is a state of its box. The dipole is the whole cell's, and is positive where its positive end is on top. Bader's charges are from VASP's smooth valence density, in basins that critic2 found, and in tests lay up to 0.23 e from those of our DFT code (about 6% of Si's, and 10% of H's). ", "in_order": [{"state": "the surface before the step", "is": "a minimum", "lengths_Å": {"O98–H102": 0.97}, "stiff_vibrations_per_cm": [3705], "bonded_neighbours_Å": {"O98": "H102 0.97, Si74 1.63", "H102": "O98 0.97"}, "bader_charges_e": {"O98": -1.49, "H102": 0.69}, "gap_eV": {"r²SCAN+rVV10": 6.71, "HSE06-D3(BJ)": 7.75}, "band_edges_from_the_vacuum_eV": {"r²SCAN+rVV10": {"highest_filled": -8.31, "lowest_empty": -1.59}, "HSE06-D3(BJ)": {"highest_filled": -9.19, "lowest_empty": -1.44}}, "dipole_e_Å": -0.1}, {"state": "the arriving gas", "is": "a molecule of Si₃NH₉", "lengths_Å": {"Si113–H115": 1.48}, "bonded_neighbours_Å": {"Si113": "H116 1.48, H115 1.48, H114 1.48, N118 1.73", "H115": "Si113 1.48"}, "bader_charges_e": {"Si113": 2.74, "H115": -0.66}, "homo_lumo_gap_eV": {"r²SCAN+rVV10": 5.71, "HSE06-D3(BJ)": 6.39}}, {"state": "the adsorbed complex", "is": "a minimum off the path, the lowest that was found with the gas whole, which may lie at another site", "energy_eV": -0.53, "lengths_Å": {"Si113–H115": 1.48, "N118–H104": 1.92, "Si119–H104": 2.73}, "bonded_neighbours_Å": {"H104": "O100 0.98", "Si113": "H115 1.48, H114 1.48, H116 1.48, N118 1.75", "H115": "Si113 1.48", "N118": "Si119 1.75, Si113 1.75, Si117 1.76", "Si119": "H124 1.48, H123 1.48, H125 1.48, N118 1.75"}, "bader_charges_e": {"H104": 0.68, "Si113": 2.71, "H115": -0.63, "N118": -2.31, "Si119": 2.71, "sum over the atoms from the gas": 0.07}, "gap_eV": {"r²SCAN+rVV10": 5.84, "HSE06-D3(BJ)": 6.62}, "dipole_e_Å": 0.15}, {"state": "the path's start", "is": "a minimum", "energy_eV": -0.44, "lengths_Å": {"H102–H115": 2.68, "Si113–O98": 3.27, "O98–H102": 0.97, "Si113–H115": 1.48}}, {"state": "the saddle", "is": "a saddle", "energy_eV": 0.94, "lengths_Å": {"H102–H115": 1.27, "Si113–O98": 1.85, "O98–H102": 1.07, "Si113–H115": 1.78}, "angles_deg": {"O98–H102–H115": 129, "Si113–H115–H102": 79, "H102–O98–Si113": 81, "H115–Si113–O98": 71}, "imaginary_wavenumber_per_cm": 764, "bonded_neighbours_Å": {"O98": "H102 1.07, Si74 1.67, Si113 1.85", "H102": "O98 1.07", "Si113": "H114 1.48, H116 1.50, H115 1.78, N118 1.73, O98 1.85", "H115": "Si113 1.78"}, "bader_charges_e": {"O98": -1.55, "H102": 0.59, "Si113": 2.84, "H115": -0.61}, "gap_eV": {"r²SCAN+rVV10": 5.1, "HSE06-D3(BJ)": 5.81}, "dipole_e_Å": -0.2}, {"state": "the path's end", "is": "a minimum", "energy_eV": -1.3, "lengths_Å": {"H102–H115": 0.75, "Si113–O98": 1.65, "O98–H102": 2.7, "Si113–H115": 3.39}, "bonded_neighbours_Å": {"O98": "Si74 1.62, Si113 1.65", "H102": "H115 0.75", "Si113": "H114 1.47, H116 1.48, O98 1.65, N118 1.72", "H115": "H102 0.75"}, "bader_charges_e": {"O98": -1.64, "H102": 0.01, "Si113": 2.89, "H115": 0.0}, "gap_eV": {"r²SCAN+rVV10": 5.52, "HSE06-D3(BJ)": 6.27}, "dipole_e_Å": 0.05}, {"state": "the surface after the step", "is": "a minimum", "lengths_Å": {"Si113–O98": 1.64}, "stiff_vibrations_per_cm": [2210, 2213, 2220, 2223, 2229, 2229, 2237, 2247], "bonded_neighbours_Å": {"O98": "Si74 1.62, Si113 1.64", "Si113": "H116 1.48, H114 1.48, O98 1.64, N118 1.72"}, "bader_charges_e": {"O98": -1.64, "Si113": 2.9}, "gap_eV": {"r²SCAN+rVV10": 5.56, "HSE06-D3(BJ)": 6.35}, "band_edges_from_the_vacuum_eV": {"r²SCAN+rVV10": {"highest_filled": -7.03, "lowest_empty": -1.47}, "HSE06-D3(BJ)": {"highest_filled": -7.63, "lowest_empty": -1.28}}, "dipole_e_Å": 0.0}, {"state": "the leaving gas", "is": "a molecule of H₂", "lengths_Å": {"H102–H115": 0.74}, "stiff_vibrations_per_cm": [4375], "bonded_neighbours_Å": {"H102": "H115 0.74", "H115": "H102 0.74"}, "bader_charges_e": {"H102": 0.03, "H115": -0.03}, "homo_lumo_gap_eV": {"r²SCAN+rVV10": 10.86, "HSE06-D3(BJ)": 11.46}}]}, "structures": {"about": "Positions in Å of the reacting groups and the atoms that hold them, with the vacuum along +z. The slab is periodic in its plane, so two bonded atoms may be printed a cell apart. The minima and saddles are r²SCAN+rVV10's.", "the path's start": "Si74 1.21 10.64 12.37; O98 1.42 11.22 13.88; H102 1.35 12.17 14.02; Si113 -1.20 10.53 15.71; H114 -0.23 10.69 16.83; H115 -1.16 11.76 14.87; H116 -0.82 9.34 14.91; Si117 -3.30 8.96 17.16; N118 -2.82 10.39 16.31; Si119 -3.97 11.64 15.96; H120 -2.84 8.99 18.57; H121 -4.78 8.84 17.15; H122 -2.69 7.77 16.51; H123 -4.50 11.58 14.58; H124 -5.08 11.58 16.93; H125 -3.30 12.97 16.10", "the saddle": "Si74 1.17 10.56 12.27; O98 1.18 11.31 13.77; H102 0.59 12.17 13.98; Si113 0.78 10.98 15.54; H114 1.61 11.73 16.51; H115 0.06 12.54 15.08; H116 1.50 9.66 15.44; Si117 -0.99 8.68 15.94; N118 -0.79 10.41 15.98; Si119 -2.07 11.50 16.37; H120 -0.13 7.99 16.93; H121 -2.41 8.37 16.24; H122 -0.67 8.17 14.58; H123 -2.72 12.08 15.16; H124 -3.12 10.78 17.13; H125 -1.56 12.64 17.18", "the path's end": "Si74 1.19 10.58 12.39; O98 1.26 11.16 13.90; H102 -0.71 12.58 15.07; Si113 1.78 10.69 15.39; H114 2.23 11.90 16.10; H115 -0.68 13.02 15.68; H116 2.84 9.69 15.20; Si117 -0.06 8.37 15.85; N118 0.50 9.96 16.29; Si119 -0.28 10.71 17.65; H120 1.09 7.44 15.75; H121 -0.99 7.91 16.91; H122 -0.78 8.40 14.56; H123 -1.73 10.89 17.40; H124 -0.13 9.88 18.87; H125 0.33 12.04 17.89"}, "notes_on_the_results": {"doubts": ["The products apart lie below the path's end, so the surface or the molecule has rearranged, and the desorption energy is no plain binding energy."]}, "run_times": ["search for the step's paths with the learned potential PET-MAD and D3(BJ) (125 atoms): 1,980 s on 16 vCPUs (Intel Xeon).", "first guesses at the step's saddles with the learned potential PET-MAD and D3(BJ) (125 atoms): 433 s on 16 vCPUs (AMD EPYC).", "searches for saddles and their ends with a learned potential, and not DFT, 3 runs (125 atoms): 53 to 178 s each on one shared H100.", "relaxations with a learned potential, and not DFT, 2 runs (123 to 125 atoms): 26 to 37 s each on one shared H100.", "checks of the proposed structures with the learned potential PET-MAD and D3(BJ), 2 runs (125 atoms): 40 to 275 s each on 8 vCPUs (AMD EPYC, Intel Xeon).", "search for the lowest product with the learned potential PET-MAD and D3(BJ) (125 atoms): 549 s on 16 vCPUs (AMD EPYC).", "single points of a molecule or a capped cluster in HSE06-D3(BJ), ωB97M-V, r²SCAN+rVV10, in a triple-zeta basis, in PySCF, 7 runs (2 to 19 atoms): 3 to 141 s each on 8 vCPUs (AMD EPYC).", "CCSD(T) of a molecule or a capped cluster in a triple-zeta basis, with MP2 in a quadruple-zeta one, in PySCF, 7 runs (2 to 19 atoms): 3 to 368 s each on 8 vCPUs (AMD EPYC)."]}